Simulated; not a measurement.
{"formula": "BiFe2PaO8", "space_group": "I-4m2", "property": "magnetic ordering temperature, exchange couplings and magnons", "method": {"name": "r²SCAN linear response, with a classical Monte Carlo", "program": "The DFT code and UppASD 6.0.2", "known_error": "For each of ten metals of 3d elements in our tests, it gave too high an ordering temperature, by a factor of up to two, and for SrFeO₃ by four."}, "notes": ["These values belong to the calculated collinear order, which may well not be the real one, and another order would have others.", "The spins are turned slightly, with all the electrons free to relax, and the energy is mapped on E = −Σ J e·e over pairs of unit vectors, so a positive J favours parallel spins.", "The response is on a k-mesh of 500 points, with 132 empty bands and a smearing of 0.1 eV.", "The response leaves out the U with which the crystal was relaxed.", "The model leaves out anisotropy, which can hold a collinear order against a small gain.", "The Curie–Weiss temperature is much rougher than an ordering temperature, and can have the wrong sign where couplings compete.", "A coupling's neighbours are the number of such pairs that an atom of its first site has, on average.", "An element's sites are numbered as they come in the structure.", "The values leave out spin–orbit coupling.", "The remaining notes are on the crystal's structure and ground state.", "Few compounds of Pa have been made, so a missing competing phase is likelier than usual.", "r²SCAN+U can choose the wrong magnetic order, or give one to a crystal that really has none."], "caution": "Some of these results are doubtful; see the notes after them.", "values": {"curie_temperature_K": null, "mean_field_temperature_K": null, "curie_weiss_temperature_K": -373, "model_keeps_the_order": false, "magnon_bandwidth_meV": null, "mean_spins_with_what_they_induce_μB": {"Fe1": 4.67, "Fe2": 4.66}, "chief_couplings": [{"pair": "Fe1–Fe2", "distance_Å": 3.82, "neighbours": 4, "spins": "opposed", "J_meV": -4.3}, {"pair": "Fe1–Fe2", "distance_Å": 6.12, "neighbours": 4, "spins": "opposed", "J_meV": -11.7}, {"pair": "Fe2–Fe2", "distance_Å": 5.91, "neighbours": 8, "spins": "parallel", "J_meV": -10.5}, {"pair": "Fe2–Fe2", "distance_Å": 6.85, "neighbours": 4, "spins": "parallel", "J_meV": -2.2}, {"pair": "Fe1–Fe1", "distance_Å": 6.75, "neighbours": 2, "spins": "parallel", "J_meV": 4.5}, {"pair": "Fe1–Fe1", "distance_Å": 6.85, "neighbours": 4, "spins": "parallel", "J_meV": 3.0}]}, "structure": {"cell": {"a": 6.852, "c": 6.755}, "sites": [["Bi", "2a", 0, 0, 0], ["Fe", "2b", 0, 0, 0.5], ["Fe", "2c", 0, 0.5, 0.25], ["Pa", "2d", 0, 0.5, 0.75], ["O", "8i", 0.1877, 0, 0.3008], ["O", "8i", 0.3097, 0, 0.9447]], "relaxed_in": "r²SCAN+U (U = 2.5 eV on Fe)", "starting_structure": "a calculated one from the Alexandria database"}, "ground_state": {"method": "r²SCAN+U", "program": "dft", "energy_above_hull_meV_per_atom": 158, "magnetic_order": "ferrimagnetic"}, "notes_on_the_results": {"notes": ["An oxide or a halide without a gap is often a false metal, whose couplings can be far from the real crystal's.", "In this calculation it is a metal. The moment on O2 (0.14 μB) counts as induced, and not as a spin.", "All of one atom's couplings add up to: Fe1 +85.2, Fe2 −34.3 meV. In such a sum each counts as positive where it favours this order. The model fades them out between 7 and 14 Å, and each sum is of the faded ones, though the chief couplings are given whole. In the model, parallel spins lie 61 meV per spin above this order, with the structure held.", "Cooled in UppASD, the model ends in a spiral or canted state, 19 meV per spin below this order. That gain is 59.7% of the cooled state's energy. In that state the Fe1–Fe2 pairs at 3.82 Å that are opposed in this order have a mean cosine of +0.14, and the Fe2–Fe2 pairs at 5.91 Å that are parallel in this order have a mean cosine of −0.81.", "In a classical Monte Carlo (UppASD) the cooled state orders at 166 K, against 272 K in mean field. Since that state isn't the collinear order that was calculated, neither of its temperatures is given as a value. Couplings from small turns may not hold so far from the calculated order, so they suggest only that turning some spins would lower it.", "The remaining notes are on the crystal's structure and ground state.", "Its opposed Fe moments are equal, as in an antiferromagnet, and it counts as ferrimagnetic only because no symmetry relates their sites.", "The crystal comes out as a metal with its U, which suits insulators: a U favours moments, and an order of charges or orbitals that would open a gap can be missed."]}, "run_times": {"this_property": ["r²SCAN single point (12 atoms, 5×5×5 k-mesh, spin-polarised, light settings): 42 s on 4 vCPUs (Intel Xeon).", "r²SCAN single point with exchange couplings (12 atoms, 500 k-points, spin-polarised): 7.4 min on 16 vCPUs (Intel Xeon).", "UppASD, classical Heisenberg Monte Carlo temperature scan with the model's ground state (2 spins and 132 couplings per cell, supercells of some thousands of spins): 96 s on 16 vCPUs (AMD EPYC).", "Together these used 2.5 vCPU-hours."]}}